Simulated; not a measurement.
{"formula": "Sr2MgGa", "space_group": "P4/mmm", "property": "optical response and colour of a metal", "method": {"name": "r²SCAN", "program": "dft", "known_error": "In our tests on 21 metals, its reflectance near 633 nm missed the measured one by 4 percentage points in the median, but by 19 to 28 in copper, TiN and AuAl₂, and in an earlier test by 38 in VN."}, "notes": ["The spectrum is that of independent particles, without local fields or spin–orbit coupling. The free electrons' damping isn't calculated, but taken as 0.1 eV. The transitions between bands are smeared by 0.1 eV, and their lifetimes, which would smooth peaks and dips, are left out.", "A reflectance is a flat surface's at normal incidence, and the colour is that of its mirror reflection in daylight. They and ε are means over polarisations. The film is free-standing and has that mean ε, and the sunlight is AM1.5G. The sphere is far smaller than the wavelength, and a value for a range is a mean over photon energy.", "The lowest plasmon is taken as the first energy at which ε₁ rises through zero with an ε₂ under 2, or under 5 if that zero is sharp. The strongest peak of energy loss can lie far higher. Over 8 eV ε₁ often grazes zero, so the plasmon can be many eV wide, and another zero could have counted. Its energy hasn't been tested against measurement."], "caution": "The crystal's structure or ground state is in some doubt; see the notes after the results.", "values": {"unscreened_plasma_energy_of_free_electrons_eV": 4.32, "least_unscreened_plasma_energy_over_polarisations_eV": 3.7, "polarisation_of_plasmon_and_onset": "across c", "lowest_plasmon_eV": 10.0, "interband_onset_eV": null, "reflectance_percent": {"450 nm": 60, "550 nm": 63, "633 nm": 62, "650 nm": 63}, "permittivity_at_633_nm": {"ε1": -8.1, "ε2": 12}, "interband_ε2": {"0.5 eV": 68, "0.75 eV": 53, "1 eV": 25, "1.25 eV": 13, "1.5 eV": 12, "2 eV": 11, "3 eV": 4.7, "5 eV": 2.5}, "plasmonic_quality_−ε1/ε2_at_633_nm": 0.69, "colour_CIELAB": {"L*": 83, "a*": -2, "b*": 2, "C*": 3}, "sunlight_absorbed_by_an_opaque_piece_percent": 33, "daylight_through_a_10_nm_film_percent": 38, "width_of_hyperbolic_range_eV": 0.0, "absorption_of_a_small_sphere_in_water_um2_per_um3": {"400 to 700 nm": 35, "700 to 1350 nm": 6.8}, "mean_interband_ε2_from_800_to_2500_nm": 32}, "structure": {"cell": {"a": 3.943, "c": 8.42}, "sites": [["Sr", "2g", 0, 0, 0.2781], ["Mg", "1c", 0.5, 0.5, 0], ["Ga", "1d", 0.5, 0.5, 0.5]], "relaxed_in": "r²SCAN", "starting_structure": "a calculated one from the Alexandria database"}, "ground_state": {"method": "r²SCAN", "program": "dft", "energy_above_hull_meV_per_atom": 70, "magnetic_order": "none"}, "notes_on_the_results": {"notes": ["The free electrons' plasma energy is 4.32 eV (4.6 across c and 3.7 along c). The plasmon is given for light polarised across c, where the crystal conducts best. With the transitions between bands, the lowest plasmon lies at 10.00 eV, where that polarisation's ε₁ rises through zero and ε₂, with the free electrons' part, is 0.30.", "Up to 8 eV, the mean ε₂ of the transitions between bands has a local peak of 70 at 0.5 eV. For light polarised across c, the ε₂ of the transitions between bands is already over 1 at 0.3 eV, the lowest energy that is looked at, so no onset is given. A clear window, in which it stays under 1 just above the plasmon, is looked for only where the plasmon lies under 5 eV.", "At 633 nm, depending on the polarisation, it reflects 61% across c and 66% along c, a contrast of 5 points.", "The absorption of a small sphere of it in water has no strong, clear peak between 0.5 and 5 eV, but rises to 150 μm² per μm³ by 5 eV. The sphere's plasmon needs ε₁ near −3.5 and a small ε₂.", "The remaining notes are on the crystal's structure and ground state.", "Learned potentials relaxed some other structures of this formula and put them higher, and DFT didn't calculate them, so one may still be lower."]}, "run_times": {"this_property": ["r²SCAN single point with independent-particle optics (4 atoms, 486 k-points, 69 bands, k·p interpolation between the k-points): 41 s on 4 vCPUs (Intel Xeon)."]}}